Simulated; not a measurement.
{"material": "amorphous Ti₃₉Nb₂₅Ge₁₈La₁₈ oxide", "family": "optical oxide films and glasses", "design": {"base": "Ti", "second": "Nb", "second_percent": 25, "third": "La", "third_percent": 18, "fourth": "Ge", "fourth_percent": 18}, "nominal_atomic_percent": {"Ge": 5.93, "La": 5.93, "Nb": 8.24, "O": 67.05, "Ti": 12.85}, "method": "One cell of this glass, which learned potentials quenched from the melt and DFT then relaxed. One cell's values scatter about the glass's. Springs kept the hot anions from pairing. So fast a quench leaves more disorder than a real glass has, and the composition may really crystallise or unmix. VASP then calculated the cells in r²SCAN+rVV10 at one k-point, without spin. A cell counts as relaxed if no force is over 0.15 eV/Å. A learned potential proposes how the ions follow a strain or a field, and directions in which it slides are pinned. That can leave one cell's modulus a fifth too high. The moduli are Voigt's averages, an upper bound. Neighbours are counted within 1.32 times the cation's usual distance to its three nearest anions, and their means are over the cations. The mean bond length averages each kind of bond's median. The formation energy is from the elements' crystals and molecules, whose runs had their own cutoff and k-meshes, with no correction. The electrons' responses are plain r²SCAN's. The spectrum is of independent electrons on a finer mesh, with the empty bands raised by HSE06's shift. Tauc's line is fitted where α is 30,000 to 200,000 per cm, and no gap is given where it ends well below the cells' lowest transitions. The index is at 633 nm, from ε∞ in a finite field, with that spectrum's dispersion.", "check_against_measurements": {"summary": "Against measurements on dense films and bulk glasses of oxides and oxynitrides, this method's mean error, and its root-mean-square error in a change, were: density 1% low and 5% (45 cases); Young's modulus 18% low and 21% (29 cases); index 1% high and 3% (34 cases); dielectric constant κ 3% low and 37% (76 cases); Tauc gap 13% low and 23% (31 cases, and 1 with no value). Over amorphous materials of all sorts, they were 1% high and 2% for 50 bond lengths, and 1% high and 13% for 53 coordination numbers. No formation energy or thermal conductivity was compared.", "properties": {"density": {"bar": "met", "least_change_taken_as_resolved": "12%"}, "Young's modulus": {"bar": "missed, with an error in a change of 21% (23% among films), against a bar of 11% and 64% for predicting no change", "least_change_taken_as_resolved": "26%"}, "refractive index": {"bar": "missed, with an error in a change of 4.1% among films, against a bar of 3.5% and 19% for predicting no change", "least_change_taken_as_resolved": "7%"}, "dielectric constant κ": {"bar": "missed, with an error in a change of 37% (45% among films), against a bar of 15% and 90% for predicting no change", "least_change_taken_as_resolved": "57%"}, "Tauc gap": {"bar": "missed, with an error in a change of 23%, against a bar of 9% and 39% for predicting no change", "least_change_taken_as_resolved": "26%"}, "mean bond length": {"bar": "missed, with an error in a change of 2.7% among films, against a bar of 2% and 22% for predicting no change", "least_change_taken_as_resolved": "4%"}, "mean coordination number": {"bar": "missed, with an error in a change of 13% (15% among films), against a bar of 10% and 69% for predicting no change", "least_change_taken_as_resolved": "17%"}}}, "atoms_in_the_cell": {"Ge": 6, "La": 6, "Nb": 8, "O": 67, "Ti": 13}, "density_g_per_cm3": 4.713, "youngs_modulus_gpa": 94.627, "mean_coordination": 5.788, "mean_bond_length_angstrom": 2.077, "formation_energy_ev_per_atom": -3.02, "bulk_modulus_gpa": 87.246, "shear_modulus_gpa": 35.864, "failures": [], "structure_from_the_learned_potential": {"cubic_cell_side_angstrom": 10.963, "positions_angstrom": {"Ge": [[10.424, 2.014, 7.059], [9.818, 10.656, 1.696], [0.813, 8.281, 4.737], [0.966, 4.305, 10.398], [2.798, 5.774, 1.641], [7.82, 7.357, 5.376]], "La": [[10.17, 6.332, 1.945], [2.037, 6.664, 7.902], [1.905, 1.155, 3.961], [6.865, 6.641, 10.852], [6.009, 3.0, 5.367], [1.155, 0.81, 9.452]], "Nb": [[6.858, 5.623, 3.233], [4.353, 3.852, 9.721], [2.879, 2.968, 6.884], [4.732, 8.672, 2.251], [9.103, 2.757, 1.021], [7.974, 10.154, 8.86], [3.88, 9.346, 10.063], [9.616, 5.718, 7.932]], "O": [[4.362, 3.89, 7.636], [8.416, 10.228, 7.049], [5.888, 2.412, 9.159], [4.047, 4.762, 1.017], [3.504, 7.719, 9.442], [9.214, 9.321, 0.785], [5.992, 6.996, 2.167], [1.4, 9.135, 7.444], [6.05, 9.904, 2.792], [5.409, 1.158, 6.82], [5.515, 5.193, 9.669], [4.704, 9.911, 5.698], [1.952, 9.627, 4.868], [8.844, 10.889, 3.108], [9.229, 6.724, 10.809], [9.996, 9.985, 9.175], [7.841, 8.464, 9.617], [4.903, 2.654, 0.384], [8.397, 7.025, 3.771], [0.588, 10.515, 2.141], [5.146, 0.173, 10.349], [9.366, 2.924, 2.856], [7.623, 3.151, 10.849], [3.573, 10.321, 8.395], [3.342, 1.944, 8.759], [0.696, 7.985, 3.0], [9.575, 2.164, 5.571], [0.519, 8.145, 0.338], [10.295, 8.81, 5.546], [5.653, 1.857, 3.036], [5.398, 4.44, 3.357], [5.244, 8.649, 0.329], [7.461, 1.18, 1.385], [6.145, 10.175, 8.139], [7.896, 5.193, 1.764], [10.473, 7.594, 8.393], [1.245, 6.801, 5.533], [1.327, 2.636, 10.584], [10.233, 4.05, 0.387], [6.843, 8.818, 5.52], [7.917, 4.376, 4.482], [3.03, 7.506, 1.476], [6.234, 6.45, 5.166], [4.184, 7.825, 3.877], [7.063, 0.744, 4.94], [2.299, 9.962, 10.819], [7.442, 3.086, 7.131], [1.046, 2.581, 7.596], [2.657, 4.703, 9.57], [0.836, 3.167, 4.617], [3.734, 7.788, 6.679], [2.95, 2.419, 2.455], [8.489, 6.918, 6.877], [8.287, 4.894, 8.915], [2.157, 4.697, 6.444], [1.271, 5.442, 0.815], [10.047, 4.656, 6.534], [10.917, 0.303, 7.13], [3.592, 2.74, 5.204], [0.217, 5.185, 9.05], [3.258, 9.852, 2.256], [2.573, 0.745, 6.341], [10.615, 5.257, 3.965], [10.037, 1.137, 0.627], [9.599, 2.305, 8.58], [7.722, 0.853, 9.67], [2.462, 5.344, 3.313]], "Ti": [[1.61, 9.007, 1.587], [9.658, 3.711, 4.559], [6.355, 1.501, 10.914], [2.914, 9.979, 6.488], [10.566, 9.452, 7.281], [7.018, 0.453, 3.097], [4.856, 0.871, 8.514], [9.94, 8.275, 10.254], [4.511, 3.105, 2.194], [1.362, 4.957, 4.7], [6.473, 10.564, 6.26], [4.971, 7.98, 5.458], [7.86, 2.997, 8.77]]}}, "structure_relaxed_by_dft": {"cubic_cell_side_angstrom": 10.931, "positions_angstrom": {"Ge": [[10.386, 1.997, 7.069], [9.793, 10.658, 1.671], [0.812, 8.257, 4.708], [0.945, 4.31, 10.366], [2.8, 5.76, 1.628], [7.854, 7.383, 5.324]], "La": [[10.135, 6.317, 1.948], [2.035, 6.627, 7.861], [1.906, 1.133, 3.927], [6.825, 6.547, 10.777], [5.962, 3.016, 5.381], [1.086, 0.834, 9.504]], "Nb": [[6.842, 5.599, 3.231], [4.289, 3.802, 9.709], [2.853, 2.906, 6.846], [4.753, 8.649, 2.23], [9.036, 2.792, 1.059], [7.946, 10.115, 8.881], [3.859, 9.304, 10.032], [9.559, 5.713, 7.918]], "O": [[4.35, 3.808, 7.569], [8.373, 10.257, 7.047], [5.86, 2.38, 9.163], [4.05, 4.752, 0.968], [3.508, 7.678, 9.392], [9.161, 9.355, 0.72], [5.976, 6.959, 2.143], [1.406, 9.088, 7.398], [6.057, 9.874, 2.789], [5.429, 1.156, 6.823], [5.486, 5.107, 9.575], [4.723, 9.903, 5.677], [1.965, 9.597, 4.844], [8.838, 10.851, 3.107], [9.185, 6.697, 10.786], [9.962, 9.946, 9.142], [7.785, 8.402, 9.565], [4.822, 2.604, 0.384], [8.405, 7.017, 3.713], [0.596, 10.488, 2.121], [5.132, 0.142, 10.335], [9.337, 2.917, 2.886], [7.539, 3.169, 10.844], [3.571, 10.265, 8.361], [3.328, 1.921, 8.751], [0.711, 7.96, 2.972], [9.523, 2.156, 5.591], [0.496, 8.122, 0.338], [10.253, 8.781, 5.522], [5.605, 1.836, 2.981], [5.374, 4.432, 3.35], [5.242, 8.609, 0.31], [7.481, 1.208, 1.397], [6.129, 10.118, 8.125], [7.881, 5.112, 1.768], [10.433, 7.581, 8.363], [1.246, 6.773, 5.501], [1.39, 2.661, 10.606], [10.195, 4.03, 0.362], [6.866, 8.838, 5.453], [7.885, 4.372, 4.489], [3.031, 7.494, 1.45], [6.252, 6.469, 5.132], [4.189, 7.829, 3.865], [7.048, 0.791, 4.921], [2.245, 9.918, 10.749], [7.41, 3.085, 7.148], [1.031, 2.6, 7.608], [2.628, 4.708, 9.5], [0.834, 3.135, 4.641], [3.72, 7.804, 6.643], [2.893, 2.446, 2.426], [8.444, 6.921, 6.858], [8.233, 4.897, 8.913], [2.171, 4.676, 6.409], [1.262, 5.442, 0.818], [9.995, 4.646, 6.515], [10.902, 0.297, 7.151], [3.569, 2.71, 5.146], [0.191, 5.188, 9.018], [3.275, 9.85, 2.191], [2.576, 0.745, 6.331], [10.607, 5.224, 3.959], [10.022, 1.188, 0.627], [9.569, 2.287, 8.606], [7.679, 0.846, 9.684], [2.507, 5.31, 3.3]], "Ti": [[1.634, 8.992, 1.562], [9.635, 3.716, 4.594], [6.307, 1.498, 10.93], [2.94, 9.933, 6.466], [10.556, 9.408, 7.27], [7.023, 0.463, 3.108], [4.852, 0.846, 8.498], [9.911, 8.244, 10.227], [4.47, 3.101, 2.198], [1.399, 4.928, 4.689], [6.521, 10.551, 6.264], [4.987, 7.981, 5.439], [7.824, 2.979, 8.785]]}}, "run_times": ["melt and quench on the learned potential PET-MAD-S 1.6 (with VASP's single points, to correct its pressure), 6 runs (97 to 101 atoms): 4,426 to 6,460 s each on 4 vCPUs (Intel Xeon).", "r²SCAN+rVV10 relaxation in VASP, 6 runs (97 to 101 atoms): 1,289 to 3,923 s each on 16 vCPUs (AMD EPYC, Intel Xeon).", "r²SCAN response to a field in VASP, 4 runs (97 to 100 atoms): 2,088 to 4,459 s each on 16 vCPUs (AMD EPYC, Intel Xeon).", "r²SCAN response to a field in VASP (again, by damped steps, as the Born charges had missed their sum rule), 2 runs (100 atoms): 3,821 to 3,973 s each on 16 vCPUs (AMD EPYC).", "r²SCAN+rVV10 force constants in VASP, 4 runs (97 to 100 atoms): 1,602 to 2,103 s each on 16 vCPUs (AMD EPYC, Intel Xeon).", "r²SCAN+rVV10 elastic constants in VASP, 5 runs (97 to 101 atoms): 2,853 to 4,546 s each on 16 vCPUs (AMD EPYC, Intel Xeon).", "HSE06 levels in VASP, 4 runs (97 to 100 atoms): 332 to 606 s each on 16 vCPUs (AMD EPYC, Intel Xeon).", "r²SCAN optical spectrum in VASP, 4 runs (97 to 100 atoms): 713 to 1,117 s each on 16 vCPUs (AMD EPYC, Intel Xeon).", "r²SCAN+rVV10 elastic constants in VASP, with no result: 3,439 s on 16 vCPUs (AMD EPYC)."]}